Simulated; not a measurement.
{"formula": "Ba2LaPuO6", "space_group": "P2_1/c", "property": "relaxed structure and formation energy", "method": {"name": "r²SCAN", "program": "dft", "known_error": "On compounds of Pa to Cm in our tests, with or without rVV10, it missed over 50 measured formation enthalpies by 0.07 to 0.08 eV per atom and 147 volumes by 2.2% on average."}, "notes": ["A learned potential took the relaxation's first steps, and DFT finished it. No distortion of lower symmetry was looked for, except any that an order of spins or orbitals brings, so the crystal may be unstable against one.", "The values with spin–orbit coupling rest on a further run, with no atom moved and the spins started along c. All the others leave it out. With Pa to Cm we haven't tested the coupling's effect on the formation energy against measurement, and it can differ much between functionals and between programs.", "The hull is built from a list of measured and predicted phases of these elements, in the same method. Most of those were relaxed by a learned potential and then loosely by DFT, which in a few left the potential's cell as it was.", "In our tests the cohesive energies of Th to Cm missed by up to 1 eV per atom.", "The density takes Pu's mass number as 244.", "A label such as O1 counts that element's sites, in the structure's order.", "Through its 9 O, Ba shares faces with 1 La and 1 Pu, edges with 6 Ba, 3 La and 3 Pu, and corners with 6 Ba. Through its 6 O, La shares faces with 2 Ba, edges with 6 Ba, and corners with 6 Pu. Through its 6 O, Pu shares faces with 2 Ba, edges with 6 Ba, and corners with 6 La.", "The formation energy is relative to bcc Ba, double hcp La, distorted δ-Pu (not its usual form, antiferromagnetic in r²SCAN, unlike the real metal) and O₂ molecules.", "A partly filled 5f shell has several states in r²SCAN, and a calculation can end in one that is up to 0.1 eV per atom above the lowest, with another gap and another ranking of the magnetic orders.", "The moments on plutonium are the spins alone, without the orbital moment, which opposes the spin and is usually as large or larger. The real moments on plutonium, and their order, may be quite different, or they may vanish.", "Plutonium has no stable isotope, so this crystal is radioactive.", "Its gap is called direct or indirect in the zone of the magnetic cell, which is twice as large as the crystal's primitive cell and folds its bands. r²SCAN puts the filled 5f levels of plutonium too high and the empty ones too low, so the real gap may be much wider than r²SCAN's, as it was by 1.5 to 2 eV in our tests of three dioxides.", "r²SCAN can choose the wrong magnetic order, or give one to a crystal that really has none."], "structure": {"cell": {"a": 6.272, "b": 6.274, "c": 10.813, "beta": 125.15}, "sites": [["Ba", "4e", 0.2584, 0.0261, 0.7503], ["La", "2a", 0, 0, 0], ["Pu", "2d", 0.5, 0, 0.5], ["O", "4e", 0.1816, 0.0215, 0.2652], ["O", "4e", 0.2778, 0.7054, 0.0437], ["O", "4e", 0.344, 0.2313, 0.0472]], "relaxed_in": "r²SCAN", "before_relaxation": {"source": "a calculated one from the Alexandria database", "space_group": "P2_1/c", "cell": {"a": 6.305, "b": 6.317, "c": 10.879, "beta": 125.1}, "sites": [["Ba", "4e", 0.2585, 0.0266, 0.7504], ["La", "2a", 0, 0, 0], ["Pu", "2d", 0.5, 0, 0.5], ["O", "4e", 0.1853, 0.021, 0.2649], ["O", "4e", 0.277, 0.7064, 0.0416], ["O", "4e", 0.3401, 0.2322, 0.0452]]}}, "values": {"formation_energy_eV_per_atom": -3.302, "energy_above_hull_meV_per_atom": 0, "cohesive_energy_eV_per_atom": 6.13, "band_gap_eV": 1.42, "gap_is_direct": true, "least_direct_gap_eV": 1.42, "density_g_per_cm3": 7.19, "volume_Å3_per_atom": 17.4, "magnetic_order": "antiferromagnetic", "kind_of_order_is_decided_in_this_method": true, "net_moment_μB_per_formula_unit": 0.0, "formation_energy_with_spin_orbit_eV_per_atom": -3.338, "band_gap_with_spin_orbit_eV": 1.39, "dimensions_of_bonding": 3, "is_polar": false, "nearest_neighbours_Å": {"Pu–O": 2.14, "La–O": 2.39, "Ba–O": 2.68}, "neighbours": {"Ba": "9 O at 2.68 to 3.49 Å [2 more O at 3.62 to 3.70 Å]", "La": "6 O (2 at 2.39 and 4 at 2.40 Å) [LaO₆ octahedron]", "Pu": "6 O (2 at 2.14 and 4 at 2.15 Å) [PuO₆ octahedron]", "O1": "1 Pu at 2.15 Å, 1 La at 2.40 Å and 3 Ba (1 at 2.68, 1 at 2.90 and 1 at 3.49 Å)", "O2": "1 Pu at 2.14 Å, 1 La at 2.39 Å and 3 Ba (1 at 2.72, 1 at 2.97 and 1 at 3.22 Å)", "O3": "1 Pu at 2.15 Å, 1 La at 2.40 Å and 3 Ba (1 at 2.71, 1 at 2.96 and 1 at 3.20 Å)"}, "shortest_distances_of_other_pairs_Å": {"Ba–Pu": 3.7, "Ba–La": 3.71}, "lowest_mixture_of_other_formulas": [{"formula": "Ba3PuO6", "space_group": "P2_1/c", "share_of_atoms": 0.5, "formation_energy_eV_per_atom": -3.014, "structure_is_by_analogy": true}, {"formula": "La2O3", "space_group": "P-3m1", "share_of_atoms": 0.25, "formation_energy_eV_per_atom": -3.683, "structure_is_from": "the Materials Project"}, {"formula": "BaPuO3", "space_group": "Pnma", "share_of_atoms": 0.25, "formation_energy_eV_per_atom": -3.34, "structure_is_from": "the Materials Project"}], "energy_above_that_mixture_meV_per_atom": -39}, "notes_on_the_results": {"notes": ["Another structure of this formula, one from the Materials Project in space group Fm-3m, lies 72 meV per atom above the crystal.", "The relaxed crystal is itself among the listed phases, one from Alexandria."]}, "run_times": {"relaxation_and_ground_state": ["The learned potential PET-OMat, first guess at the structure, which DFT may not use (20 atoms): 9 s on 4 vCPUs (AMD EPYC).", "r²SCAN single point, 5 runs (20 atoms): from 56 s (24 k-points, light settings) to 4.3 min (36 k-points, spin-polarised) on 4 vCPUs (Intel Xeon), summing to 15 min.", "r²SCAN single point, 18 runs (spin-polarised): from 42 s (20 atoms, 24 k-points, light settings) to 3.3 min (40 atoms, 12 k-points, light settings) on 16 vCPUs, summing to 31 min.", "r²SCAN relaxation (20 atoms, 36 k-points, spin-polarised, 6 steps): 3.5 min on 16 vCPUs (Intel Xeon).", "r²SCAN single point with band energies, 3 runs (40 atoms, spin-polarised): from 87 s (12 k-points, bands at 10 k-points) to 5.2 min (54 k-points, bands at 17 k-points) on 16 vCPUs (Intel Xeon), summing to 9.9 min.", "r²SCAN+SOC single point with band energies (40 atoms, 12 k-points, bands at 10 k-points): 24 min on 16 vCPUs (Intel Xeon).", "Together these used 19 vCPU-hours."]}}